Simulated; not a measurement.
{"formula": "RuIrO4", "space_group": "I4_1md", "property": "phonon-limited electrical resistivity", "method": {"name": "An attempt at harmonic phonons and their coupling to each spin's electrons by linear response in PBEsol, without spin–orbit coupling", "program": "dft", "known_error": "It leaves out magnons and disorder of the spins, and in our tests it gave 0.24 to 0.79 times the measured resistivities of seven magnets that are ordered at 300 K, and Fe's current a polarisation of 21%, against 77% measured in a film (arXiv:2412.20531)."}, "notes": ["It's in PBEsol since we don't run r²SCAN's linear response on magnets.", "The remaining notes are on the crystal's structure and ground state.", "Without a U, r²SCAN can turn an insulating oxide or halide with moments into a metal.", "The magnetic orders were compared without spin–orbit coupling, which is strong on Ru, and can change which is lowest.", "r²SCAN can give a metal moments that are too large, or that the real one lacks, and can choose the wrong order."], "structure": {"cell": {"a": 6.344, "c": 6.286}, "sites": [["Ru", "4a", 0, 0, 0], ["Ir", "4a", 0, 0, 0.4986], ["O", "8b", 0, 0.1926, 0.7502], ["O", "8b", 0, 0.1926, 0.2484]], "relaxed_in": "r²SCAN", "starting_structure": "a calculated one from the Open Quantum Materials Database"}, "values": {"resistivity_300K_microohm_cm": null}, "ground_state": {"method": "r²SCAN", "program": "dft", "energy_above_hull_meV_per_atom": 0, "magnetic_order": "antiferromagnetic"}, "notes_on_the_results": {"notes": ["No value is given. PBEsol loses its moments, so the response would be of another state than the ground state's. Either state may be the real one.", "The remaining notes are on the crystal's structure and ground state.", "Spin–orbit coupling takes the ground state's density of states at the Fermi level from 0.23 to 0.28 per eV per atom."]}, "run_times": {"this_property": ["PBEsol single point, 2 runs (12 atoms): 12 s (72 k-points, spin-polarised) and 17 s (9×9×9 k-mesh) on 4 vCPUs (AMD EPYC).", "PBEsol single point (12 atoms, 9×9×9 k-mesh, spin-polarised): 15 s on 16 vCPUs (AMD EPYC).", "PBEsol relaxation (12 atoms, 7×7×7 k-mesh, 6 steps): 19 s on 4 vCPUs (AMD EPYC).", "Together these used 7.2 vCPU-minutes."]}}